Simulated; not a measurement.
{"formula": "La2AgAlS5", "space_group": "Cmc2_1", "property": "band gap", "method": {"name": "HSE06, without phonons or spin–orbit coupling, but for the values that name the coupling", "program": "dft", "known_error": "In our tests on 80 compounds of Cu or Ag, HSE06 missed the measured gap by 0.35 eV on average, and was usually too narrow."}, "notes": ["HSE06's band edges were sought on its k-mesh, at points where the ground state's bands lie at or near their edges, and where its own levels pointed to a narrower gap. So a place that symmetry doesn't fix is usually taken from those bands, and is only rough.", "Coordinates of k are in the reciprocal axes of the conventional cell."], "structure": {"cell": {"a": 3.964, "b": 17.473, "c": 11.483}, "sites": [["Ag", "4a", 0, 0.2247, 0], ["La", "4a", 0, 0.1217, 0.3403], ["La", "4a", 0, 0.1279, 0.7221], ["Al", "4a", 0, 0.4332, 0.5742], ["S", "4a", 0, 0.0417, 0.9756], ["S", "4a", 0, 0.293, 0.3481], ["S", "4a", 0, 0.3189, 0.6644], ["S", "4a", 0, 0.3673, 0.0259], ["S", "4a", 0, 0.4975, 0.7458]], "relaxed_in": "r²SCAN", "starting_structure": "a calculated one from the Alexandria database"}, "values": {"band_gap_eV": 2.19, "gap_type": "indirect", "valence_top_at": "near k = (0, 1, 0.42)", "conduction_bottom_at": "Γ", "least_direct_gap_eV": 2.26, "least_direct_gap_at": "near k = (0, 1, 0.22)", "band_gap_with_spin_orbit_eV": 2.18}, "ground_state": {"method": "r²SCAN", "program": "dft", "energy_above_hull_meV_per_atom": 48, "band_gap_eV": 1.64, "magnetic_order": "none"}, "notes_on_the_results": {"notes": ["The gap with spin–orbit coupling is HSE06's, less the 0.01 eV that the coupling takes from the gap in r²SCAN on this structure."]}, "run_times": {"this_property": ["HSE06 single point with band energies (18 atoms, 24 k-points, bands at 6 k-points): 1.8 min on 16 vCPUs (AMD EPYC).", "r²SCAN+SOC single point with band energies (18 atoms, 24 k-points, with a search for the band edges over many further k-points): 2.2 min on 16 vCPUs (AMD EPYC).", "Together these used 64 vCPU-minutes.", "Of these, the runs added for a study of the band edges with spin–orbit coupling (methods run: r²SCAN+SOC) used 36 vCPU-minutes.", "A calculation may also rest on runs that weren't added for it."]}}